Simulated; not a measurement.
{"formula": "Sc4Pd3Ge", "space_group": "R-3m", "property": "Bader charges", "method": {"name": "r²SCAN, with Bader's analysis of the density", "program": "our DFT code", "known_error": "In our tests on over 100 crystals, our DFT code's and VASP's mean charges of an element differed by 0.01 e in the median, and by about 0.3 e at most, in perchlorates, where our DFT code's match a calculation with all the electrons."}, "notes": ["Sites are numbered by element in the order of the structure's list, and are given only where an element's atoms differ by 0.05 e or more.", "A Bader charge is not an oxidation state: in a salt it's usually smaller, and in an alloy it also counts how the atoms share the space.", "Our own script averages the atoms' charges, and gives any maximum of the density on a bond between two like atoms of a non-metal or metalloid to those atoms.", "Electrons between the atoms, as in an electride, count as an atom's unless the density has a maximum there."], "values": {"mean_charges_e": {"Sc": 1.57, "Pd": -1.59, "Ge": -1.52}, "charges_of_unlike_sites_e": {"Pd1": -1.62, "Pd2": -1.57}, "mean_basin_volumes_Å3": {"Sc": 11.1, "Pd": 25.0, "Ge": 25.5}}, "structure": {"cell": {"a": 4.668, "c": 23.018}, "sites": [["Sc", "6c", 0, 0, 0.1235], ["Sc", "6c", 0, 0, 0.3739], ["Pd", "3a", 0, 0, 0], ["Pd", "6c", 0, 0, 0.2498], ["Ge", "3b", 0, 0, 0.5]], "relaxed_in": "r²SCAN", "starting_structure": "a calculated one from the Alexandria database"}, "ground_state": {"method": "r²SCAN", "program": "our DFT code", "energy_above_hull_meV_per_atom": 42, "magnetic_order": "none"}, "run_times": {"this_property": ["Our DFT code, r²SCAN single point with Bader charges (8 atoms, 784 k-points): 26 s on 4 vCPUs (AMD EPYC)."]}}